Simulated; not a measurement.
{"series": "Zn(C2H5)F* → ZnF* + C2H5*, on the clean faces of conductors", "what_changes": "the face", "about": "These values are gathered from the members' own records, and the series may have further members that aren't given here. A pair of members is compared in the methods that have both. The methods disagree on it if two put it in opposite orders, each by more than any stated margin, and it's otherwise too close to tell if one is within that margin. Signs are counted likewise. A percentage is null where the mean size is within the margin. Agreement between methods doesn't show that they're right.", "quantities": [{"quantity": "the reaction's energy, in eV", "methods_and_checks": ["Plane-wave PAW DFT. rev-vdW-DF2 made the structures and vibrations, from starts that learned potentials proposed, and r²SCAN+rVV10, optB88-vdW and RPBE are single points on those structures. optB88-vdW is close kin to rev-vdW-DF2, so their agreement shows little, and RPBE has no dispersion, so it binds large fragments too weakly. A star marks what is adsorbed. Each fragment is alone in its cell on a clean face, where a film that grows is crowded and rough. Energies are electronic, with no zero-point energy unless they say so. Against 9 binding energies of H, O and small molecules on Ru, Rh and Ir, derived from measurements, the mean absolute error was 0.33 eV (29% of the mean size) in rev-vdW-DF2, 0.49 (43%) in r²SCAN+rVV10, 0.33 (29%) in optB88-vdW and 0.29 (25%) in RPBE. In rev-vdW-DF2, all of them were too strong. RPBE's error is mostly that of NH₃ and two alkanes, which it binds too weakly or not at all. In rev-vdW-DF2, 7 differences between them of over 0.2 eV (0.61 on average) were 25% off, and 100% had the right sign. So rev-vdW-DF2 missed our pass mark (0.2 eV and 25%, with differences under 50% off and 85% right in sign). Trends between faces are barely tested. No measured case had a halogen, a precursor or a large ligand, or was on Mo or a compound. In all 26 whole reactions that were checked against tabulated enthalpies (of metal halides, carbonyls and RuO₄), all four methods put the way from the gaseous precursor to the film too far uphill, by a mean 1.6 to 1.9 eV a molecule (47% to 57% of the mean size). Their spread doesn't show this error, and how it's shared among the steps is unknown."], "members": [{"member": "Ir(111)", "rev-vdW-DF2": -0.78, "r²SCAN+rVV10": -0.77, "optB88-vdW": -0.73, "RPBE": -0.71}, {"member": "Mo(110)", "rev-vdW-DF2": -0.89, "r²SCAN+rVV10": -0.84, "optB88-vdW": -0.83, "RPBE": -0.87}, {"member": "Pt(111)", "rev-vdW-DF2": -1.18, "r²SCAN+rVV10": -1.24, "optB88-vdW": -1.14, "RPBE": -1.15}, {"member": "Rh(111)", "rev-vdW-DF2": -0.57, "r²SCAN+rVV10": -0.51, "optB88-vdW": -0.53, "RPBE": -0.54}, {"member": "Ru(0001)", "rev-vdW-DF2": -0.6, "r²SCAN+rVV10": -0.57, "optB88-vdW": -0.45, "RPBE": -0.5}, {"member": "W(110)", "rev-vdW-DF2": -0.63, "r²SCAN+rVV10": -0.77, "optB88-vdW": -0.45, "RPBE": -0.07}], "agreement": {"margin": 0.05, "all methods but RPBE": {"on_each_member's_sign": {"agree": 6, "disagree": 0}, "on_each_pair's_order": {"agree": 11, "disagree": 2, "too_close_to_tell": 2}}, "all methods": {"on_each_member's_sign": {"agree": 6, "disagree": 0}, "on_each_pair's_order": {"agree": 11, "disagree": 3, "too_close_to_tell": 1}}, "r²SCAN+rVV10 against rev-vdW-DF2": {"on_each_member's_sign": {"agree": 6, "disagree": 0}, "on_each_pair's_order": {"agree": 12, "disagree": 0, "too_close_to_tell": 3}, "mean_difference": -0.00833, "mean_absolute_difference_as_percent_of_the_mean_size": 7.5, "mean_absolute_difference_in_changes_between_members_as_percent_of_their_mean_size": 33.2}, "optB88-vdW against rev-vdW-DF2": {"on_each_member's_sign": {"agree": 6, "disagree": 0}, "on_each_pair's_order": {"agree": 12, "disagree": 1, "too_close_to_tell": 2}, "mean_difference": 0.0867, "mean_absolute_difference_as_percent_of_the_mean_size": 11.2, "mean_absolute_difference_in_changes_between_members_as_percent_of_their_mean_size": 25.6}, "RPBE against rev-vdW-DF2": {"on_each_member's_sign": {"agree": 6, "disagree": 0}, "on_each_pair's_order": {"agree": 12, "disagree": 1, "too_close_to_tell": 2}, "mean_difference": 0.135, "mean_absolute_difference_as_percent_of_the_mean_size": 17.4, "mean_absolute_difference_in_changes_between_members_as_percent_of_their_mean_size": 72.5}}}, {"quantity": "the barrier, as the rise from the reactants to the highest of them, the top and the products, in eV", "methods_and_checks": ["Plane-wave PAW DFT. rev-vdW-DF2 made the structures and vibrations, from starts that learned potentials proposed, and r²SCAN+rVV10, optB88-vdW and RPBE are single points on those structures. optB88-vdW is close kin to rev-vdW-DF2, so their agreement shows little, and RPBE has no dispersion, so it binds large fragments too weakly. A star marks what is adsorbed. Each fragment is alone in its cell on a clean face, where a film that grows is crowded and rough. Energies are electronic, with no zero-point energy unless they say so. Against 15 barriers of small molecules on Ru, Rh, Ir and NiAl, derived from measurements (three are those of functionals that match molecular beams, one of them RPBE), the mean absolute error was 0.41 eV (46% of the mean size) in rev-vdW-DF2, 0.50 (55%) in r²SCAN+rVV10, 0.35 (39%) in optB88-vdW and 0.16 (18%) in RPBE. On average rev-vdW-DF2 put the 7 from the gas 0.56 eV (77%) too low, the 5 splittings on the surface 0.29 eV (31%) too low and the 3 recombinations 0.28 eV (22%) too high. In rev-vdW-DF2, 29 differences between them of over 0.2 eV (0.87 on average) were 58% off, and 86% had the right sign. So rev-vdW-DF2 missed our pass mark (0.2 eV and 25%, with differences under 50% off and 85% right in sign). RPBE met it. Trends between faces are barely tested. No measured case had a halogen, a precursor or a large ligand, or was on Mo or a silicide. In all 26 whole reactions that were checked against tabulated enthalpies (of metal halides, carbonyls and RuO₄), all four methods put the way from the gaseous precursor to the film too far uphill, by a mean 1.6 to 1.9 eV a molecule (47% to 57% of the mean size). Their spread doesn't show this error, and how it's shared among the steps is unknown."], "members": [{"member": "Ir(111)", "rev-vdW-DF2": 0.3, "r²SCAN+rVV10": 0.18, "optB88-vdW": 0.35, "RPBE": 0.55}, {"member": "Mo(110)", "rev-vdW-DF2": 0.05, "r²SCAN+rVV10": 0.1, "optB88-vdW": 0.04, "RPBE": 0.06}, {"member": "Pt(111)", "note": "The saddle's mode hardly changes the reacting Zn–C distance, so it's mainly another motion, such as a turn, a slide or an approach to the slab.", "rev-vdW-DF2": 0.18, "r²SCAN+rVV10": 0.21, "optB88-vdW": 0.19}, {"member": "Rh(111)", "note": "The saddle's mode hardly changes the reacting Zn–C distance, so it's mainly another motion, such as a turn, a slide or an approach to the slab.", "rev-vdW-DF2": 0.25, "r²SCAN+rVV10": 0.22, "optB88-vdW": 0.28, "RPBE": 0.34}, {"member": "Ru(0001)", "note": "The saddle's mode hardly changes the reacting Zn–C distance, so it's mainly another motion, such as a turn, a slide or an approach to the slab.", "r²SCAN+rVV10": 0.13, "optB88-vdW": 0.23, "RPBE": 0.39}, {"member": "W(110)", "note": "On the lowest proposed path DFT found no saddle, and its start relaxed straight to the products. Further bonds part past its top. ", "rev-vdW-DF2": 0.0, "r²SCAN+rVV10": 0.0, "optB88-vdW": 0.02, "RPBE": 0.53}]}]}